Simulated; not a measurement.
{"formula": "K3PaU2O9", "space_group": "P-3m1", "property": "effective masses", "method": {"name": "r²SCAN without spin–orbit coupling or phonons, as the bare bands' conductivity masses, averaged over each edge's carriers at 300 K", "program": "The DFT code and BoltzTraP2 26.3.1"}, "notes": ["A carrier's mass is the harmonic mean over directions.", "The distance to the next band is the least at one k-point, among the states within 0.1 eV of the edge.", "The moments are held in their order, which a real crystal may have lost at 300 K. Another order, even of nearly the same energy, can halve or double a heavy mass.", "Values are capped at 50 mₑ. A heavier mass is only rough, and the interpolation's noise can make it far too light.", "In reality an actinide's 5f bands are much changed by spin–orbit coupling and by correlation, which are left out, so the figures for any edge that is made of them are only a rough guide.", "The remaining notes are on the crystal's structure and ground state.", "Few compounds of Pa have been made, so a missing competing phase is likelier than usual.", "A partly filled 5f shell has several states in r²SCAN, and a calculation can end in one that is up to 0.1 eV per atom above the lowest, with another gap and another ranking of the magnetic orders.", "The ground state's moments on uranium are the spins alone, without the orbital moments that spin–orbit coupling brings. The real moments on uranium, and their order, may be quite different, or they may vanish.", "r²SCAN puts the filled 5f levels of uranium too high and the empty ones too low, so the real gap may be much wider than r²SCAN's, as it was by 1.5 to 2 eV in our tests of three dioxides.", "With spin–orbit coupling a gap in r²SCAN is usually too narrow, so it needn't be nearer the real one than the gap without.", "r²SCAN can choose the wrong magnetic order, or give one to a crystal that really has none."], "caution": "Some of these results are doubtful; see the notes after them.", "values": {"electron_mass_mₑ": 6.0, "electron_masses_by_direction_mₑ": {"in the ab plane": 5.7, "along c": 7.0}, "electron_density_of_states_mass_mₑ": 21, "effective_density_of_conduction_states_at_300_K_per_cm3": 2.4e+21, "conduction_bottom_at": "A", "distance_to_the_next_conduction_band_of_its_spin_eV": 0.0, "hole_mass_mₑ": "over 50", "hole_masses_by_direction_mₑ": {"in the ab plane": "over 50", "along c": "over 50"}, "hole_density_of_states_mass_mₑ": 40, "effective_density_of_valence_states_at_300_K_per_cm3": 6.3e+21, "valence_top_at": "K", "distance_to_the_next_valence_band_of_its_spin_eV": 1.68}, "structure": {"cell": {"a": 6.111, "c": 7.485}, "sites": [["K", "1a", 0, 0, 0], ["K", "2d", "1/3", "2/3", 0.3314], ["Pa", "1b", 0, 0, 0.5], ["U", "2d", "1/3", "2/3", 0.8346], ["O", "3e", 0.5, 0, 0], ["O", "6i", 0.1676, 0.8324, 0.6681]], "relaxed_in": "r²SCAN", "starting_structure": "a calculated one from the Alexandria database"}, "ground_state": {"method": "r²SCAN", "program": "dft", "energy_above_hull_meV_per_atom": 0, "magnetic_order": "antiferromagnetic"}, "notes_on_the_results": {"notes": ["Two bands of one spin meet at the conduction bottom, to within 5 meV.", "Holes, whose edge lies at K: 1700 mₑ in the ab plane and 400 along c, with a harmonic mean of 810. Their density-of-states mass, with all bands and valleys, is 39.8 mₑ. At the edge's own wavevector, the next band of its spin lies 2.30 eV lower. Among the states within 0.1 eV of the edge, that vertical distance falls to about 1.68 eV.", "The gap of these bands, 1.77 eV, is well under HSE06's, 3.90, so their edges may be other states than the real ones, or have other shapes."], "on_the_method": {"known_error": "We have no test on magnets or on bands as narrow as its electrons' and holes', whose masses depend strongly on the functional, and whose real carriers often hop as small polarons."}}, "run_times": {"this_property": ["r²SCAN single point with band energies, 5 runs (15 atoms, 144 k-points, spin-polarised): from 25 s (bands at 38 k-points) to 1.9 min (bands at 320 k-points) on 16 vCPUs (Intel Xeon), summing to 5.3 min.", "BoltzTraP2, band interpolation and Boltzmann transport (15 atoms, 22 bands, 493 irreducible k-points): 9 s on 4 vCPUs (AMD EPYC).", "Together these used 85 vCPU-minutes."]}}